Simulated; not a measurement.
{"formula": "Li2EuGeS4", "space_group": "I-42m", "property": "magnetocrystalline anisotropy and orbital moments", "method": {"name": "r²SCAN with spin–orbit coupling, by second variation with a local stand-in for r²SCAN's exchange–correlation kernel in the spins' response, and then self-consistently", "program": "dft", "known_error": "On insulators of Gd and Eu in our tests, the results that passed our checks missed the measured anisotropy by up to 0.4 meV for each such atom."}, "notes": ["These values belong to the calculated collinear order, which may well not be the real one, and another order would have others.", "The finest k-mesh has 432 points, with 180 empty bands and a smearing of 0.05 eV.", "In the calculated order, spins are opposed in all of the Eu–Eu pairs at 6.01 Å and in none at 6.54 Å. The real crystal's pattern can be another.", "The remaining notes are on the crystal's structure and ground state.", "r²SCAN can make the volume of a compound of divalent Eu 5% too small.", "r²SCAN puts europium's filled 4f states too high, so the real gap may be much wider than r²SCAN's.", "r²SCAN can choose the wrong magnetic order, or give one to a crystal that really has none."], "caution": "Some of these results are doubtful; see the notes after them.", "structure": {"cell": {"a": 6.539, "c": 7.691}, "sites": [["Li", "4d", 0, 0.5, 0.25], ["Eu", "2a", 0, 0, 0], ["Ge", "2b", 0, 0, 0.5], ["S", "8i", 0.1973, 0.1973, 0.336]], "relaxed_in": "r²SCAN", "starting_structure": "a measured one from the Crystallography Open Database"}, "values": {}, "ground_state": {"method": "r²SCAN", "program": "dft", "energy_above_hull_meV_per_atom": 0, "magnetic_order": "antiferromagnetic", "kind_of_order_is_decided_in_this_method": false}, "notes_on_the_results": {"notes": ["None of the figures below is given as a value, since it is an oxide, a chalcogenide or a halide of Eu with under 0.5 eV of gap in r²SCAN, which is often false, as semilocal functionals put Eu's filled f levels too high, and then spoils the anisotropy.", "Spin–orbit coupling is added to the collinear state by second variation, and then self-consistently. In r²SCAN the spin moments within atomic spheres are Eu ±6.87 μB. Without spin–orbit coupling, and on a rough k-mesh, the gap is about 0.4 eV. With the coupling, the narrowest in the self-consistent runs is 0.12 eV.", "The spins come out lying in the plane at right angles to c. Along c they cost 1.20 meV per magnetic atom more, so K = −1.17 MJ/m³, to within about 0.01 from the k-points and their smearing.", "Orbital moments within atomic spheres, in second variation, with the spins along c and then along [110], and positive where parallel to the atom's spin: Eu −0.031 and −0.054 μB.", "The remaining notes are on the crystal's structure and ground state.", "The magnetic order is undecided, since the lowest states are too close to rank with confidence."]}, "run_times": {"this_property": ["r²SCAN single point with force-theorem magnetic anisotropy (16 atoms, 54 k-points, spin-polarised): 2.2 min on 4 vCPUs (AMD EPYC).", "r²SCAN single point with force-theorem magnetic anisotropy (16 atoms, 54 k-points, 432-point k-mesh for the non-self-consistent bands, spin-polarised): 1.8 min on 16 vCPUs (AMD EPYC).", "pymatgen, Ewald sums of magnetic dipoles: 1 s on 4 vCPUs (AMD EPYC).", "r²SCAN+SOC single point, 2 runs (16 atoms, 432 k-points): 2.8 to 5.2 min each on 16 vCPUs (AMD EPYC).", "Together these used 2.8 vCPU-hours."]}}